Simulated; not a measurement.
{"formula": "CsSrPS4", "space_group": "P2_1/m", "property": "Bader charges", "method": {"name": "r²SCAN+rVV10, with Bader's analysis of the density", "program": "our DFT code", "known_error": "In our tests on over 100 crystals, our DFT code's and VASP's mean charges of an element differed by 0.01 e in the median, and by about 0.3 e at most, in perchlorates, where our DFT code's match a calculation with all the electrons."}, "notes": ["A Bader charge is not an oxidation state: in a salt it's usually smaller, and in an alloy it also counts how the atoms share the space.", "Our own script averages the atoms' charges, and gives any maximum of the density on a bond between two like atoms of a non-metal or metalloid to those atoms.", "The remaining notes are on the crystal's structure and ground state.", "The gap in r²SCAN+rVV10 is typically 20 to 30% too narrow, by our tests."], "values": {"mean_charges_e": {"Cs": 0.84, "Sr": 1.56, "P": 1.62, "S": -1.0}, "mean_basin_volumes_Å3": {"Cs": 37.8, "Sr": 18.7, "P": 9.8, "S": 31.9}}, "structure": {"cell": {"a": 6.367, "b": 6.782, "c": 9.587, "beta": 110.55}, "sites": [["Cs", "2e", 0.1824, 0.25, 0.4154], ["Sr", "2e", 0.28, 0.25, 0.9664], ["P", "2e", 0.6758, 0.25, 0.8071], ["S", "2e", 0.851, 0.25, 0.0332], ["S", "2e", 0.8805, 0.25, 0.6862], ["S", "4f", 0.5257, 0.5058, 0.2368]], "relaxed_in": "r²SCAN+rVV10", "starting_structure": "a calculated one from the Alexandria database"}, "ground_state": {"method": "r²SCAN+rVV10", "program": "our DFT code", "energy_above_hull_meV_per_atom": 0, "magnetic_order": "none"}, "run_times": {"this_property": ["Our DFT code, r²SCAN+rVV10 single point with Bader charges (14 atoms, 96 k-points): 14 s on 16 vCPUs (Intel Xeon)."]}}